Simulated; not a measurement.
{"step": "HCOOH* → CHOH* + O*", "covered_by": "PhEt*, 2 in the cell, or 1.3 a nm²", "abbreviations": {"PhEt": "ethylbenzene, C8H10"}, "face": "Ru(0001)", "about": "Part of a network of reactions for the thermal atomic layer deposition of Ru on itself. The slab was cut from the crystal at rev-vdW-DF2's lattice (a = 2.711, c = 4.276 Å), and is 6.4 Å thick, with its lowest 50% of atoms held. In rev-vdW-DF2's tests of this slab with Cl, CO and an adatom, a finer k-mesh than the energies' moved an energy of adsorption by up to 0.01 eV (0.5%), a wider cell (where the site was the same) by 0.01 eV (0.6%), and more held layers by 0.07 eV (3.3%), where the percentages are of those energies' mean size.", "method": "Plane-wave PAW DFT in our DFT code. rev-vdW-DF2 made the structures and vibrations, from starts that learned potentials proposed, and r²SCAN+rVV10, optB88-vdW and RPBE are single points on those structures. optB88-vdW is close kin to rev-vdW-DF2, so their agreement shows little. RPBE has no dispersion, so it binds large fragments too weakly, to the slab and to each other. A star marks what is adsorbed. Energies are electronic, with no zero-point energy unless they say so. PET-MAD ran with D3 dispersion. The slab is Ru100, with its lowest 50 atoms held, in a cell of 1.59 nm² by 25 Å, with a dipole correction. Its k-mesh is 2×2 shifted for structures and 3×3 shifted for energies, which are extrapolated from a Gaussian smearing of 0.2 eV. Each energy had a search for lower electronic states. rev-vdW-DF2's also tested for a magnet, and the other methods have spin only where it found one. In a bond or a structure the slab's atoms are marked (s) and the layer's (l), and z is from the slab's highest atom under the layer alone. Atoms count as bonded within 1.22 times the sum of their covalent radii plus 0.1 Å, and hollows of different stacking aren't told apart. Wavenumbers are with the slab held still, so by the reduced mass the stretch of a bond to one of its atoms is too low, by up to about half where that atom is much the lighter. The layer is held still too, so the stretch of a heavy atom's bond to one of its light atoms can be several times too low. The layer's copies are spectators, and whatever the equation names is added to them. Every structure has that same count, which stay whole on the slab but are arranged anew, and its energy is taken against the layer alone, as its own search arranged it, which needn't be the lowest way. What is added can squeeze the spectators into the rest of a small cell, which can cost more than on a wide face at this coverage. Only a metal atom that is added, bare or in a complex, may bond to spectators, and not if one of its ligands is their like. Any other bond to one counts as another species, and so as another step. Whether such a layer would form, or last at a process's temperature, isn't tested here. Each reactant and product is at its lowest found, in a cell of its own with the whole layer.", "the_layer_alone_in_rev-vdW-DF2": {"copies_by_their_bonds": {"C to 1 Ru (×5)": 2}}, "search": "The learned potential PET-MAD began 18 scans and 40 guesses with the bonds half made, tried tops in 64 further arrangements of the spectators, and refined the lowest. DFT tried 3 of its lowest paths, and a lower one may exist. Moves between sites, of the spectators too, are taken to be faster than the step.", "known_errors": ["Against 15 barriers of small molecules on Ru, Rh, Ir and NiAl, derived from measurements (three are those of functionals that match molecular beams, one of them RPBE), the mean absolute error was 0.41 eV (46% of the mean size) in rev-vdW-DF2, 0.50 (55%) in r²SCAN+rVV10, 0.35 (39%) in optB88-vdW and 0.16 (18%) in RPBE. On average rev-vdW-DF2 put the 7 from the gas 0.56 eV (77%) too low, the 5 splittings on the surface 0.29 eV (31%) too low and the 3 recombinations 0.28 eV (22%) too high. In rev-vdW-DF2, 29 differences between them of over 0.2 eV (0.87 on average) were 58% off, and 86% had the right sign. So rev-vdW-DF2 missed our pass mark (0.2 eV and 25%, with differences under 50% off and 85% right in sign). RPBE met it. Trends between faces are barely tested. No measured case had a halogen, a precursor or a large ligand, or was on Mo or a silicide.", "That check is of clean faces. Among spectators only two values were checked, water's binding among O on Ru and CO's barrier to burning among O on Rh (with 0.44 of a layer, against the measured 0.5), and the mean absolute error was 0.18 eV (20% of the mean size) in rev-vdW-DF2, 0.33 (37%) in r²SCAN+rVV10, 0.18 (21%) in optB88-vdW and 0.27 (30%) in RPBE. These are too few for a pass.", "A lower arrangement may exist. A fragment that is no step's reactant has seldom had such a start.", "Of 161 random states and tops on covered faces, a search twice as long from another seed found one lower by over 0.1 eV for 29 (18%), by 1.12 eV at most, and only a higher one for 25. It found one for 1 of the 2 that had none.", "In 14 random cases with no spin in the narrower cells, VASP's r²SCAN+rVV10 gave the saddles' heights over their two ends within 0.008 eV of this program's on average (1.0% of their mean size), and 0.04 eV at worst."], "outcome": "The top is a saddle that was converged on DFT's forces, with a negative curvature along its mode. DFT relaxations from its two sides gave the structures before and after it. Those could stop at 0.05 eV/Å, so either may be a shelf and no true minimum.", "top_above_the_reactants_eV": {"covered": {"rev-vdW-DF2": 0.49, "r²SCAN+rVV10": 0.42, "optB88-vdW": 0.54, "RPBE": 0.97, "range": "0.55 eV, 91% of their mean size (0.12 eV without RPBE)"}, "clean": {"rev-vdW-DF2": 0.59, "r²SCAN+rVV10": 0.55, "optB88-vdW": 0.63, "RPBE": 0.9}}, "top_above_the_free_molecule_eV": {"covered": {"rev-vdW-DF2": -0.24, "r²SCAN+rVV10": -0.47, "optB88-vdW": -0.24, "RPBE": 0.94, "range": "1.41 eV, 298% of their mean size (0.23 eV without RPBE)", "signs": "differ, but only by RPBE's"}, "clean": {"rev-vdW-DF2": -0.25, "r²SCAN+rVV10": -0.47, "optB88-vdW": -0.23, "RPBE": 0.72}}, "top_above_the_products_eV": {"covered": {"rev-vdW-DF2": 0.99, "r²SCAN+rVV10": 1.07, "optB88-vdW": 1.03, "RPBE": 0.94, "range": "0.13 eV, 13% of their mean size (0.08 eV without RPBE)"}, "clean": {"rev-vdW-DF2": 1.2, "r²SCAN+rVV10": 1.31, "optB88-vdW": 1.19, "RPBE": 1.06}}, "reaction_energy_eV": {"covered": {"rev-vdW-DF2": -0.49, "r²SCAN+rVV10": -0.65, "optB88-vdW": -0.49, "RPBE": 0.03, "range": "0.68 eV, 164% of their mean size (0.16 eV without RPBE)", "signs": "too near zero to tell"}, "clean": {"rev-vdW-DF2": -0.61, "r²SCAN+rVV10": -0.76, "optB88-vdW": -0.56, "RPBE": -0.15}}, "rise_of_the_top_from_the_clean_face_eV": {"rev-vdW-DF2": 0.01, "r²SCAN+rVV10": 0.0, "optB88-vdW": -0.01, "RPBE": 0.23, "range": "0.24 eV, of values near zero (0.02 eV without RPBE)", "signs": "too near zero to tell"}, "rates": {"about": "By transition-state theory, at kT/h over the highest in free energy of the top and the two sides, with no tunnelling, diffusion or count of equivalent paths. Where two fragments meet, a constant is per site, and is to be multiplied by both coverages. The adsorbate's atoms vibrate harmonically on a rigid slab, with imaginary modes and those under 50 cm⁻¹ raised to that, which understates the entropy of what is loosely bound. They leave out the layer's own vibrations and the entropy of its arrangements.", "°C": [200, 300, 400], "forward": {"rev-vdW-DF2_zero_point_change_to_the_top_eV": -0.02, "rev-vdW-DF2_prefactor_over_the_top_at_300_°C_per_s": "7.6e+11", "log10_rate_constant_per_s": {"rev-vdW-DF2": [6.9, 7.8, 8.4], "r²SCAN+rVV10": [7.6, 8.4, 8.9], "optB88-vdW": [6.4, 7.3, 8.0], "RPBE": [1.7, 3.5, 4.8], "range": [5.9, 4.9, 4.1], "range_without_RPBE": [1.2, 1.1, 0.9]}}, "backward": {"rev-vdW-DF2_zero_point_change_to_the_top_eV": 0.02, "rev-vdW-DF2_prefactor_over_the_top_at_300_°C_per_s": "1.5e+13", "log10_rate_constant_per_s": {"rev-vdW-DF2": [2.5, 4.4, 5.7], "r²SCAN+rVV10": [1.5, 3.6, 5.0], "optB88-vdW": [2.0, 4.0, 5.4], "RPBE": [2.9, 4.7, 6.0], "range": [1.4, 1.1, 1.0], "range_without_RPBE": [1.0, 0.8, 0.7]}}, "from_the_gas": {"about": "Of an ideal gas that is trapped at every collision, and then either leaves or takes this step, on 15 sites a nm². It assumes a free way to where the path begins, which may be a ready hole in the layer, so the real chance may be orders of magnitude lower.", "collisions_per_site_and_s_at_10_Pa": [12000.0, 11000.0, 10000.0], "log10_chance_per_collision_if_the_way_in_is_free": {"rev-vdW-DF2": [-2.1, -2.5, -2.7], "r²SCAN+rVV10": [-0.2, -0.6, -1.1], "optB88-vdW": [-2.1, -2.5, -2.7], "RPBE": [-14.7, -12.9, -11.6], "range": [14.5, 12.3, 10.5], "range_without_RPBE": [1.9, 1.9, 1.6]}}}, "in_rev-vdW-DF2": {"apart": {"HCOOH*": "O to 1 Ru", "CHOH*": "C to 2 Ru; O to 1 Ru", "O*": "O to 3 Ru"}, "along_the_path": {"before": {"eV_against_the_top_on_the_structures_mesh": -0.37, "parting_O1–C2_Å": 1.4, "bonded": "O to 2 Ru; C to 1 Ru"}, "top": {"eV_against_the_top_on_the_structures_mesh": 0.0, "parting_O1–C2_Å": 1.8, "bonded": "O to 3 Ru; C to 1 Ru"}, "after": {"eV_against_the_top_on_the_structures_mesh": -1.19, "parting_O1–C2_Å": 2.9, "bonded": "O to 3 Ru; C to 3 Ru; H to 1 Ru"}}, "at_the_top": {"bonds_to_the_slab_Å": {"O1–Ru(s)": [2.06, 2.06, 2.15], "C2–Ru(s)": [2.02]}, "own_bonds_Å": {"C2–H3": 1.1, "C2–O4": 1.32, "O4–H5": 1.0}, "bader_charge_e": -0.72, "bader_charges_e": {"O1": -0.86, "C2": 0.64, "H3": 0.07, "O4": -1.1, "H5": 0.54}, "work_function_eV": {"the_layer_alone": 3.92, "with_it": 3.87}, "wavenumbers_cm-1": "286i 89 155 257 289 350 447 533 632 982 1168 1218 1349 3012 3195", "to_the_nearest_spectators_Å": ["O1–H(l) 2.54", "H5–H(l) 4.12"], "structure_Å": "O1 0.00 0.00 1.31; C2 1.43 -0.78 2.05; H3 1.75 0.09 2.64; O4 1.10 -1.78 2.85; H5 0.97 -2.60 2.29; Ru(s) -1.31 -0.88 -0.02; Ru(s) 1.51 -0.85 0.03; Ru(s) 0.12 1.57 -0.02; H(l) -2.04 0.94 2.49; H(l) -3.01 -3.64 2.32"}}, "notes": ["Some of the clean face's values are from a cell of another width."], "doubts": ["The barrier to getting through the layer from the gas has no estimate here, and may be what limits this step.", "Some of these results are doubtful; see the notes after them."], "notes_on_the_results": {"doubts": ["In rev-vdW-DF2 3 of 4 starts of CHOH* didn't stay as they were. The lowest of those became COH* + H*, 1.14 eV below the given state, which may be short-lived.", "In rev-vdW-DF2 1 of 4 starts of CHOH* on the clean face didn't stay as they were. The lowest of those became COH* + H*, 0.90 eV below the given state, which may be short-lived."]}, "run_times": ["a search for a fragment's layers with the learned potential PET-MAD (208 atoms): 3,954 s on 16 vCPUs (AMD EPYC).", "anneals by molecular dynamics, and relaxations with a learned potential, and not DFT (136 atoms): 114 s on one shared H100.", "relaxations with a learned potential, and not DFT (136 atoms): 2 s on one shared H100.", "rev-vdW-DF2 relaxation of a slab in our DFT code, 4 runs (136 atoms): 252 to 344 s each on 16 vCPUs (AMD EPYC).", "rev-vdW-DF2 single point on a slab in our DFT code, with a search for lower electronic states, 3 runs (136 to 141 atoms): 80 to 1,050 s each on 16 vCPUs (AMD EPYC).", "a search for a fragment's poses with the learned potential PET-MAD (105 atoms): 618 s on 16 vCPUs (AMD EPYC).", "a search for a step's saddles with the learned potential PET-MAD, 2 runs (105 to 141 atoms): 1,357 to 1,487 s each on 16 vCPUs (AMD EPYC, Intel Xeon).", "a search for a fragment's poses among spectators with the learned potential PET-MAD (141 atoms): 639 s on 16 vCPUs (AMD EPYC).", "rev-vdW-DF2 search for a saddle and its ends in our DFT code, with the learned potential PET-MAD choosing the steps (141 atoms): 2,327 s on 16 vCPUs (Intel Xeon).", "r²SCAN+rVV10 single point on a slab in our DFT code, with a search for lower electronic states, 2 runs (136 to 141 atoms): 437 to 740 s each on 16 vCPUs (AMD EPYC, Intel Xeon).", "optB88-vdW single point on a slab in our DFT code, with a search for lower electronic states, 2 runs (136 to 141 atoms): 120 to 672 s each on 16 vCPUs (AMD EPYC, Intel Xeon).", "RPBE single point on a slab in our DFT code, with a search for lower electronic states, 2 runs (136 to 141 atoms): 109 to 380 s each on 16 vCPUs (AMD EPYC, Intel Xeon).", "rev-vdW-DF2 force constants of an adsorbate by finite differences in our DFT code (141 atoms): 1,413 s on 16 vCPUs (AMD EPYC)."]}